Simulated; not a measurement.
{"series": "A molecule breaks one of a surface atom's bonds (the etchant: HCl; the surface: β-Si₃N₄(0001) with 6.0 Cl and 6.0 NH per nm²; the site: 1; the bond: to *NH (a back bond); the atom's end groups: Cl; the atom's bonds to the solid: 3)", "what_changes": "the proton's relay", "about": "These values are gathered from the members' own records, and the series may have further members that aren't given here. A pair of members is compared in the methods that have both. The methods disagree on it if two put it in opposite orders, each by more than any stated margin, and it's otherwise too close to tell if one is within that margin. Signs are counted likewise. A percentage is null where the mean size is within the margin. Agreement between methods doesn't show that they're right.", "quantities": [{"quantity": "the barrier from the lowest earlier minimum on the surface to the saddle, in eV", "methods_and_checks": ["Plane-wave PAW DFT on slabs in VASP 6.6.1, with no zero-point terms. A learned potential proposed the structures, r²SCAN+rVV10 converged them, and any other method is a single point on those. Where 17 saddles from the same search were set against experiments, mostly for small molecules on silicon and metals, r²SCAN+rVV10's energy from the gas was off by 0.38 eV on average (70% of their mean size), and too low in 16. Against seven measured activation energies of eliminations from silanes, halodisilanes and germanes in the gas, r²SCAN+rVV10 with zero-point terms was off by 0.18 eV on average (8%), and missed our mark on the changes between like reactions (0.28 eV off, or about 100% of their mean size). On those molecules ωB97M-V (7%) and CCSD(T) (5%) met our marks. The highest step of one atom's removal didn't predict the measured activation energies of eight whole etches of Si and SiO₂, and missed our mark. Three of those, all by halogens or their atoms, had a stage for which no path to a stable product was found, and the other five were off by 0.8 eV on average (about 80%). These checks, and any counts of repeated searches, are from calculations in our DFT code, another code. The quickest 26 of 28 steps that were searched afresh in both codes had the same sort of outcome, though in one a search found only a part of the path. Their r²SCAN+rVV10 barriers and other energies differed by a mean 0.018 eV (under 2%), and by at most 0.05 eV but for two reaction energies (0.13 and 0.28 eV), whose searches probably found different products. The other 2 weren't compared. RPBE has no dispersion term, so can put a state that dispersion binds, as it does a large adsorbed molecule, far too high. The methods' agreement is therefore also counted without it. A value “on a cluster” is a hybrid's on the slab, corrected to the named method on a cluster that is cut from it, and so isn't independent of that hybrid's."], "members": [{"member": "H₂O", "note": "Its own record lists a doubt. The bond may stay as a dative one, so this is an addition across it.", "r²SCAN+rVV10": 2.02, "CCSD(T) on a cluster": 2.2, "HSE06-D3(BJ)": 2.12, "rev-vdW-DF2": 1.97, "RPBE": 3.03, "ωB97M-V on a cluster": 2.08}, {"member": "none", "note": "Its own record lists a doubt. The bond may stay as a dative one, so this is an addition across it.", "r²SCAN+rVV10": 2.0, "CCSD(T) on a cluster": 2.13, "HSE06-D3(BJ)": 1.99, "rev-vdW-DF2": 1.89, "RPBE": 2.44, "ωB97M-V on a cluster": 2.04}], "agreement": {"margin": 0.03, "all methods but CCSD(T) on a cluster and RPBE and ωB97M-V on a cluster": {"on_each_member's_sign": {"agree": 2, "disagree": 0}, "on_each_pair's_order": {"agree": 0, "disagree": 0, "too_close_to_tell": 1}}, "all methods": {"on_each_member's_sign": {"agree": 2, "disagree": 0}, "on_each_pair's_order": {"agree": 0, "disagree": 0, "too_close_to_tell": 1}}, "HSE06-D3(BJ) against r²SCAN+rVV10": {"on_each_member's_sign": {"agree": 2, "disagree": 0}, "on_each_pair's_order": {"agree": 0, "disagree": 0, "too_close_to_tell": 1}, "mean_difference": 0.045, "mean_absolute_difference_as_percent_of_the_mean_size": 2.7, "mean_absolute_difference_in_changes_between_members_as_percent_of_their_mean_size": null}, "rev-vdW-DF2 against r²SCAN+rVV10": {"on_each_member's_sign": {"agree": 2, "disagree": 0}, "on_each_pair's_order": {"agree": 0, "disagree": 0, "too_close_to_tell": 1}, "mean_difference": -0.08, "mean_absolute_difference_as_percent_of_the_mean_size": 4.0, "mean_absolute_difference_in_changes_between_members_as_percent_of_their_mean_size": null}, "CCSD(T) on a cluster against r²SCAN+rVV10": {"on_each_member's_sign": {"agree": 2, "disagree": 0}, "on_each_pair's_order": {"agree": 0, "disagree": 0, "too_close_to_tell": 1}, "mean_difference": 0.155, "mean_absolute_difference_as_percent_of_the_mean_size": 7.7, "mean_absolute_difference_in_changes_between_members_as_percent_of_their_mean_size": null}, "RPBE against r²SCAN+rVV10": {"on_each_member's_sign": {"agree": 2, "disagree": 0}, "on_each_pair's_order": {"agree": 0, "disagree": 0, "too_close_to_tell": 1}, "mean_difference": 0.725, "mean_absolute_difference_as_percent_of_the_mean_size": 36.1, "mean_absolute_difference_in_changes_between_members_as_percent_of_their_mean_size": null}, "ωB97M-V on a cluster against r²SCAN+rVV10": {"on_each_member's_sign": {"agree": 2, "disagree": 0}, "on_each_pair's_order": {"agree": 0, "disagree": 0, "too_close_to_tell": 1}, "mean_difference": 0.05, "mean_absolute_difference_as_percent_of_the_mean_size": 2.5, "mean_absolute_difference_in_changes_between_members_as_percent_of_their_mean_size": null}}}, {"quantity": "the largest rise on the whole way from the reactants to the products, any desorption included, in eV", "methods_and_checks": ["Plane-wave PAW DFT on slabs in VASP 6.6.1, with no zero-point terms. A learned potential proposed the structures, r²SCAN+rVV10 converged them, and any other method is a single point on those. Where 17 saddles from the same search were set against experiments, mostly for small molecules on silicon and metals, r²SCAN+rVV10's energy from the gas was off by 0.38 eV on average (70% of their mean size), and too low in 16. Against seven measured activation energies of eliminations from silanes, halodisilanes and germanes in the gas, r²SCAN+rVV10 with zero-point terms was off by 0.18 eV on average (8%), and missed our mark on the changes between like reactions (0.28 eV off, or about 100% of their mean size). On those molecules ωB97M-V (7%) and CCSD(T) (5%) met our marks. The highest step of one atom's removal didn't predict the measured activation energies of eight whole etches of Si and SiO₂, and missed our mark. Three of those, all by halogens or their atoms, had a stage for which no path to a stable product was found, and the other five were off by 0.8 eV on average (about 80%). These checks, and any counts of repeated searches, are from calculations in our DFT code, another code. The quickest 26 of 28 steps that were searched afresh in both codes had the same sort of outcome, though in one a search found only a part of the path. Their r²SCAN+rVV10 barriers and other energies differed by a mean 0.018 eV (under 2%), and by at most 0.05 eV but for two reaction energies (0.13 and 0.28 eV), whose searches probably found different products. The other 2 weren't compared. RPBE has no dispersion term, so can put a state that dispersion binds, as it does a large adsorbed molecule, far too high. The methods' agreement is therefore also counted without it. A value “on a cluster” is a hybrid's on the slab, corrected to the named method on a cluster that is cut from it, and so isn't independent of that hybrid's."], "members": [{"member": "H₂O", "note": "Its own record lists a doubt. The bond may stay as a dative one, so this is an addition across it. It includes the relay's own desorption.", "r²SCAN+rVV10": 2.37, "CCSD(T) on a cluster": 2.37, "HSE06-D3(BJ)": 2.31, "rev-vdW-DF2": 2.21, "RPBE": 3.05, "ωB97M-V on a cluster": 2.33}, {"member": "none", "note": "Its own record lists a doubt. The bond may stay as a dative one, so this is an addition across it.", "r²SCAN+rVV10": 2.0, "CCSD(T) on a cluster": 2.13, "HSE06-D3(BJ)": 1.99, "rev-vdW-DF2": 1.89, "RPBE": 2.48, "ωB97M-V on a cluster": 2.04}], "agreement": {"margin": 0.03, "all methods but CCSD(T) on a cluster and RPBE and ωB97M-V on a cluster": {"on_each_member's_sign": {"agree": 2, "disagree": 0}, "on_each_pair's_order": {"agree": 1, "disagree": 0}}, "all methods": {"on_each_member's_sign": {"agree": 2, "disagree": 0}, "on_each_pair's_order": {"agree": 1, "disagree": 0}}, "HSE06-D3(BJ) against r²SCAN+rVV10": {"on_each_member's_sign": {"agree": 2, "disagree": 0}, "on_each_pair's_order": {"agree": 1, "disagree": 0}, "mean_difference": -0.035, "mean_absolute_difference_as_percent_of_the_mean_size": 1.6, "mean_absolute_difference_in_changes_between_members_as_percent_of_their_mean_size": 13.5}, "rev-vdW-DF2 against r²SCAN+rVV10": {"on_each_member's_sign": {"agree": 2, "disagree": 0}, "on_each_pair's_order": {"agree": 1, "disagree": 0}, "mean_difference": -0.135, "mean_absolute_difference_as_percent_of_the_mean_size": 6.2, "mean_absolute_difference_in_changes_between_members_as_percent_of_their_mean_size": 13.5}, "CCSD(T) on a cluster against r²SCAN+rVV10": {"on_each_member's_sign": {"agree": 2, "disagree": 0}, "on_each_pair's_order": {"agree": 1, "disagree": 0}, "mean_difference": 0.065, "mean_absolute_difference_as_percent_of_the_mean_size": 3.0, "mean_absolute_difference_in_changes_between_members_as_percent_of_their_mean_size": 35.1}, "RPBE against r²SCAN+rVV10": {"on_each_member's_sign": {"agree": 2, "disagree": 0}, "on_each_pair's_order": {"agree": 1, "disagree": 0}, "mean_difference": 0.58, "mean_absolute_difference_as_percent_of_the_mean_size": 26.5, "mean_absolute_difference_in_changes_between_members_as_percent_of_their_mean_size": 54.1}, "ωB97M-V on a cluster against r²SCAN+rVV10": {"on_each_member's_sign": {"agree": 2, "disagree": 0}, "on_each_pair's_order": {"agree": 1, "disagree": 0}, "mean_difference": 0.0, "mean_absolute_difference_as_percent_of_the_mean_size": 1.8, "mean_absolute_difference_in_changes_between_members_as_percent_of_their_mean_size": 21.6}}}, {"quantity": "the saddle's energy from the gas, in eV", "methods_and_checks": ["Plane-wave PAW DFT on slabs in VASP 6.6.1, with no zero-point terms. A learned potential proposed the structures, r²SCAN+rVV10 converged them, and any other method is a single point on those. Where 17 saddles from the same search were set against experiments, mostly for small molecules on silicon and metals, r²SCAN+rVV10's energy from the gas was off by 0.38 eV on average (70% of their mean size), and too low in 16. Against seven measured activation energies of eliminations from silanes, halodisilanes and germanes in the gas, r²SCAN+rVV10 with zero-point terms was off by 0.18 eV on average (8%), and missed our mark on the changes between like reactions (0.28 eV off, or about 100% of their mean size). On those molecules ωB97M-V (7%) and CCSD(T) (5%) met our marks. The highest step of one atom's removal didn't predict the measured activation energies of eight whole etches of Si and SiO₂, and missed our mark. Three of those, all by halogens or their atoms, had a stage for which no path to a stable product was found, and the other five were off by 0.8 eV on average (about 80%). These checks, and any counts of repeated searches, are from calculations in our DFT code, another code. The quickest 26 of 28 steps that were searched afresh in both codes had the same sort of outcome, though in one a search found only a part of the path. Their r²SCAN+rVV10 barriers and other energies differed by a mean 0.018 eV (under 2%), and by at most 0.05 eV but for two reaction energies (0.13 and 0.28 eV), whose searches probably found different products. The other 2 weren't compared. RPBE has no dispersion term, so can put a state that dispersion binds, as it does a large adsorbed molecule, far too high. The methods' agreement is therefore also counted without it. A value “on a cluster” is a hybrid's on the slab, corrected to the named method on a cluster that is cut from it, and so isn't independent of that hybrid's."], "members": [{"member": "H₂O", "note": "Its own record lists a doubt. The bond may stay as a dative one, so this is an addition across it.", "r²SCAN+rVV10": 1.41, "CCSD(T) on a cluster": 1.71, "HSE06-D3(BJ)": 1.53, "rev-vdW-DF2": 1.41, "RPBE": 2.93, "ωB97M-V on a cluster": 1.55}, {"member": "none", "note": "Its own record lists a doubt. The bond may stay as a dative one, so this is an addition across it.", "r²SCAN+rVV10": 1.83, "CCSD(T) on a cluster": 1.97, "HSE06-D3(BJ)": 1.8, "rev-vdW-DF2": 1.74, "RPBE": 2.48, "ωB97M-V on a cluster": 1.88}], "agreement": {"margin": 0.03, "all methods but CCSD(T) on a cluster and RPBE and ωB97M-V on a cluster": {"on_each_member's_sign": {"agree": 2, "disagree": 0}, "on_each_pair's_order": {"agree": 1, "disagree": 0}}, "all methods": {"on_each_member's_sign": {"agree": 2, "disagree": 0}, "on_each_pair's_order": {"agree": 0, "disagree": 1}}, "HSE06-D3(BJ) against r²SCAN+rVV10": {"on_each_member's_sign": {"agree": 2, "disagree": 0}, "on_each_pair's_order": {"agree": 1, "disagree": 0}, "mean_difference": 0.045, "mean_absolute_difference_as_percent_of_the_mean_size": 4.6, "mean_absolute_difference_in_changes_between_members_as_percent_of_their_mean_size": 35.7}, "rev-vdW-DF2 against r²SCAN+rVV10": {"on_each_member's_sign": {"agree": 2, "disagree": 0}, "on_each_pair's_order": {"agree": 1, "disagree": 0}, "mean_difference": -0.045, "mean_absolute_difference_as_percent_of_the_mean_size": 2.8, "mean_absolute_difference_in_changes_between_members_as_percent_of_their_mean_size": 21.4}, "CCSD(T) on a cluster against r²SCAN+rVV10": {"on_each_member's_sign": {"agree": 2, "disagree": 0}, "on_each_pair's_order": {"agree": 1, "disagree": 0}, "mean_difference": 0.22, "mean_absolute_difference_as_percent_of_the_mean_size": 13.6, "mean_absolute_difference_in_changes_between_members_as_percent_of_their_mean_size": 38.1}, "RPBE against r²SCAN+rVV10": {"on_each_member's_sign": {"agree": 2, "disagree": 0}, "on_each_pair's_order": {"agree": 0, "disagree": 1}, "mean_difference": 1.08, "mean_absolute_difference_as_percent_of_the_mean_size": 67.0, "mean_absolute_difference_in_changes_between_members_as_percent_of_their_mean_size": 207.1}, "ωB97M-V on a cluster against r²SCAN+rVV10": {"on_each_member's_sign": {"agree": 2, "disagree": 0}, "on_each_pair's_order": {"agree": 1, "disagree": 0}, "mean_difference": 0.095, "mean_absolute_difference_as_percent_of_the_mean_size": 5.9, "mean_absolute_difference_in_changes_between_members_as_percent_of_their_mean_size": 21.4}}}, {"quantity": "the adsorption energy, in eV", "methods_and_checks": ["Plane-wave PAW DFT on slabs in VASP 6.6.1, with no zero-point terms. A learned potential proposed the structures, r²SCAN+rVV10 converged them, and any other method is a single point on those. Where 17 saddles from the same search were set against experiments, mostly for small molecules on silicon and metals, r²SCAN+rVV10's energy from the gas was off by 0.38 eV on average (70% of their mean size), and too low in 16. Against seven measured activation energies of eliminations from silanes, halodisilanes and germanes in the gas, r²SCAN+rVV10 with zero-point terms was off by 0.18 eV on average (8%), and missed our mark on the changes between like reactions (0.28 eV off, or about 100% of their mean size). On those molecules ωB97M-V (7%) and CCSD(T) (5%) met our marks. The highest step of one atom's removal didn't predict the measured activation energies of eight whole etches of Si and SiO₂, and missed our mark. Three of those, all by halogens or their atoms, had a stage for which no path to a stable product was found, and the other five were off by 0.8 eV on average (about 80%). These checks, and any counts of repeated searches, are from calculations in our DFT code, another code. The quickest 26 of 28 steps that were searched afresh in both codes had the same sort of outcome, though in one a search found only a part of the path. Their r²SCAN+rVV10 barriers and other energies differed by a mean 0.018 eV (under 2%), and by at most 0.05 eV but for two reaction energies (0.13 and 0.28 eV), whose searches probably found different products. The other 2 weren't compared. RPBE has no dispersion term, so can put a state that dispersion binds, as it does a large adsorbed molecule, far too high. The methods' agreement is therefore also counted without it. A value “on a cluster” is a hybrid's on the slab, corrected to the named method on a cluster that is cut from it, and so isn't independent of that hybrid's."], "members": [{"member": "H₂O", "note": "Its own record lists a doubt. The bond may stay as a dative one, so this is an addition across it.", "r²SCAN+rVV10": -0.61, "CCSD(T) on a cluster": -0.5, "HSE06-D3(BJ)": -0.59, "rev-vdW-DF2": -0.56, "RPBE": -0.1, "ωB97M-V on a cluster": -0.53}, {"member": "none", "note": "Its own record lists a doubt. The bond may stay as a dative one, so this is an addition across it.", "r²SCAN+rVV10": -0.17, "CCSD(T) on a cluster": -0.16, "HSE06-D3(BJ)": -0.19, "rev-vdW-DF2": -0.16, "RPBE": 0.04, "ωB97M-V on a cluster": -0.16}], "agreement": {"margin": 0.03, "all methods but CCSD(T) on a cluster and RPBE and ωB97M-V on a cluster": {"on_each_member's_sign": {"agree": 2, "disagree": 0}, "on_each_pair's_order": {"agree": 1, "disagree": 0}}, "all methods": {"on_each_member's_sign": {"agree": 1, "disagree": 1}, "on_each_pair's_order": {"agree": 1, "disagree": 0}}, "HSE06-D3(BJ) against r²SCAN+rVV10": {"on_each_member's_sign": {"agree": 2, "disagree": 0}, "on_each_pair's_order": {"agree": 1, "disagree": 0}, "mean_difference": 0.0, "mean_absolute_difference_as_percent_of_the_mean_size": 5.1, "mean_absolute_difference_in_changes_between_members_as_percent_of_their_mean_size": 9.1}, "rev-vdW-DF2 against r²SCAN+rVV10": {"on_each_member's_sign": {"agree": 2, "disagree": 0}, "on_each_pair's_order": {"agree": 1, "disagree": 0}, "mean_difference": 0.03, "mean_absolute_difference_as_percent_of_the_mean_size": 7.7, "mean_absolute_difference_in_changes_between_members_as_percent_of_their_mean_size": 9.1}, "CCSD(T) on a cluster against r²SCAN+rVV10": {"on_each_member's_sign": {"agree": 2, "disagree": 0}, "on_each_pair's_order": {"agree": 1, "disagree": 0}, "mean_difference": 0.06, "mean_absolute_difference_as_percent_of_the_mean_size": 15.4, "mean_absolute_difference_in_changes_between_members_as_percent_of_their_mean_size": 22.7}, "RPBE against r²SCAN+rVV10": {"on_each_member's_sign": {"agree": 1, "disagree": 1}, "on_each_pair's_order": {"agree": 1, "disagree": 0}, "mean_difference": 0.36, "mean_absolute_difference_as_percent_of_the_mean_size": 92.3, "mean_absolute_difference_in_changes_between_members_as_percent_of_their_mean_size": 68.2}, "ωB97M-V on a cluster against r²SCAN+rVV10": {"on_each_member's_sign": {"agree": 2, "disagree": 0}, "on_each_pair's_order": {"agree": 1, "disagree": 0}, "mean_difference": 0.045, "mean_absolute_difference_as_percent_of_the_mean_size": 11.5, "mean_absolute_difference_in_changes_between_members_as_percent_of_their_mean_size": 15.9}}}, {"quantity": "the reaction energy, in eV", "methods_and_checks": ["Plane-wave PAW DFT on slabs in VASP 6.6.1, with no zero-point terms. A learned potential proposed the structures, r²SCAN+rVV10 converged them, and any other method is a single point on those. Where 17 saddles from the same search were set against experiments, mostly for small molecules on silicon and metals, r²SCAN+rVV10's energy from the gas was off by 0.38 eV on average (70% of their mean size), and too low in 16. Against seven measured activation energies of eliminations from silanes, halodisilanes and germanes in the gas, r²SCAN+rVV10 with zero-point terms was off by 0.18 eV on average (8%), and missed our mark on the changes between like reactions (0.28 eV off, or about 100% of their mean size). On those molecules ωB97M-V (7%) and CCSD(T) (5%) met our marks. The highest step of one atom's removal didn't predict the measured activation energies of eight whole etches of Si and SiO₂, and missed our mark. Three of those, all by halogens or their atoms, had a stage for which no path to a stable product was found, and the other five were off by 0.8 eV on average (about 80%). These checks, and any counts of repeated searches, are from calculations in our DFT code, another code. The quickest 26 of 28 steps that were searched afresh in both codes had the same sort of outcome, though in one a search found only a part of the path. Their r²SCAN+rVV10 barriers and other energies differed by a mean 0.018 eV (under 2%), and by at most 0.05 eV but for two reaction energies (0.13 and 0.28 eV), whose searches probably found different products. The other 2 weren't compared. RPBE has no dispersion term, so can put a state that dispersion binds, as it does a large adsorbed molecule, far too high. The methods' agreement is therefore also counted without it. A value “on a cluster” is a hybrid's on the slab, corrected to the named method on a cluster that is cut from it, and so isn't independent of that hybrid's. A relay comes back unchanged, so it can't change this energy. Any differences here only show which forms of the surface and the product each case's search found."], "members": [{"member": "H₂O", "note": "Its own record lists a doubt. The bond may stay as a dative one, so this is an addition across it.", "r²SCAN+rVV10": 1.76, "CCSD(T) on a cluster": 1.87, "HSE06-D3(BJ)": 1.72, "rev-vdW-DF2": 1.65, "RPBE": 2.46, "ωB97M-V on a cluster": 1.8}, {"member": "none", "note": "Its own record lists a doubt. The bond may stay as a dative one, so this is an addition across it.", "r²SCAN+rVV10": 1.76, "CCSD(T) on a cluster": 1.87, "HSE06-D3(BJ)": 1.72, "rev-vdW-DF2": 1.66, "RPBE": 2.46, "ωB97M-V on a cluster": 1.8}], "agreement": {"margin": 0.03, "all methods but CCSD(T) on a cluster and RPBE and ωB97M-V on a cluster": {"on_each_member's_sign": {"agree": 2, "disagree": 0}, "on_each_pair's_order": {"agree": 0, "disagree": 0, "too_close_to_tell": 1}}, "all methods": {"on_each_member's_sign": {"agree": 2, "disagree": 0}, "on_each_pair's_order": {"agree": 0, "disagree": 0, "too_close_to_tell": 1}}, "HSE06-D3(BJ) against r²SCAN+rVV10": {"on_each_member's_sign": {"agree": 2, "disagree": 0}, "on_each_pair's_order": {"agree": 0, "disagree": 0, "too_close_to_tell": 1}, "mean_difference": -0.04, "mean_absolute_difference_as_percent_of_the_mean_size": 2.3, "mean_absolute_difference_in_changes_between_members_as_percent_of_their_mean_size": null}, "rev-vdW-DF2 against r²SCAN+rVV10": {"on_each_member's_sign": {"agree": 2, "disagree": 0}, "on_each_pair's_order": {"agree": 0, "disagree": 0, "too_close_to_tell": 1}, "mean_difference": -0.105, "mean_absolute_difference_as_percent_of_the_mean_size": 6.0, "mean_absolute_difference_in_changes_between_members_as_percent_of_their_mean_size": null}, "CCSD(T) on a cluster against r²SCAN+rVV10": {"on_each_member's_sign": {"agree": 2, "disagree": 0}, "on_each_pair's_order": {"agree": 0, "disagree": 0, "too_close_to_tell": 1}, "mean_difference": 0.11, "mean_absolute_difference_as_percent_of_the_mean_size": 6.3, "mean_absolute_difference_in_changes_between_members_as_percent_of_their_mean_size": null}, "RPBE against r²SCAN+rVV10": {"on_each_member's_sign": {"agree": 2, "disagree": 0}, "on_each_pair's_order": {"agree": 0, "disagree": 0, "too_close_to_tell": 1}, "mean_difference": 0.7, "mean_absolute_difference_as_percent_of_the_mean_size": 39.8, "mean_absolute_difference_in_changes_between_members_as_percent_of_their_mean_size": null}, "ωB97M-V on a cluster against r²SCAN+rVV10": {"on_each_member's_sign": {"agree": 2, "disagree": 0}, "on_each_pair's_order": {"agree": 0, "disagree": 0, "too_close_to_tell": 1}, "mean_difference": 0.04, "mean_absolute_difference_as_percent_of_the_mean_size": 2.3, "mean_absolute_difference_in_changes_between_members_as_percent_of_their_mean_size": null}}}]}